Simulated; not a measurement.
{"title": "A matched pair for the selective deposition of Mo: Mo(NtBu)₂(NMe₂)₂, with BuSH as the inhibitor, on Mo(110) and on Si₃N₄", "precursor": "Mo(NtBu)₂(NMe₂)₂ [bis(tert-butylimido)bis(dimethylamido)molybdenum]", "inhibitor": "BuSH [butanethiol]", "co-reactant": "H₂ [hydrogen]", "series": ["Selective deposition: each precursor, after BuSH [butanethiol], on two surfaces. The first is bare Mo(110), and the second is amorphous Si₃N₄ with 4.3 NH₂ and 4.3 NH per nm²", "Selective deposition: Mo(NtBu)₂(NMe₂)₂ [bis(tert-butylimido)bis(dimethylamido)molybdenum], after each inhibitor, on two surfaces. The first is bare Mo(110), and the second is amorphous Si₃N₄ with 4.3 NH₂ and 4.3 NH per nm²"], "method": "Plane-wave PAW DFT, on periodic slabs. Learned potentials quenched any glass and proposed the poses and paths, and r²SCAN+rVV10 refined the lowest, so it gives the structures, bond lengths and charges. The other functionals' energies are single points on those structures, with hybrids only where the slab has a gap. A lower pose or path may exist, and only a few sorts of first reaction were searched. On a layer those were up to three sorts at what is left of the surface, and one attack on the inhibitor.", "known_errors": "Such calculations failed our test of whether they predict a measured selectivity. A kinetic rule, which we fixed beforehand, turned their energies into a call of growth on one surface, on the other, or with no selectivity. It was right for 22 of 50 published cases (44%), where always saying “no selectivity” is right for 25. Of the 25 selective cases it got 6 and had 3 backwards, and it called 9 of the other 25 selective. Where all the functionals agreed it was right for 19 of 38. On 24 further cases it got 11, as does that same guess. This tests the slabs, the energies and that rule together, and says nothing of any one energy's accuracy. The simpler comparisons of rates that are given here weren't tested themselves, and neither they nor the methods' agreement should be read as a forecast of whether or where a film grows. Each surface is one small, ideal patch, which is taken to stay as it is. A rate is that of the most reactive site that was found, however scarce, so a face with few such sites can seem as reactive as one with many. Steps, grain boundaries, dirt, later reactions, the precursor's decomposition in the gas and the growth of nuclei are left out, so a ratio of first steps' rates isn't a film's selectivity. This method's transition states missed our check against measurements: r²SCAN+rVV10 put 18 of 19, mostly of small molecules on silicon and metals, lower against the gas than experiments do, and was off by 0.38 eV on average (76% of their mean size, or 3.7 decades in a rate at 250 °C), and rev-vdW-DF2 by 0.30 eV (59%). A second check judged r²SCAN+rVV10's mean errors by pass marks that we fixed beforehand. Its measurements are mostly of small molecules, and its desorptions mostly of weakly bound ones, near 200 K. The 55 free-energy barriers to desorption from metals were 22% off, mostly too high, which passes, but is no better than guessing one value for all (rev-vdW-DF2 was 30% off, mostly too low, and misses). Without Au and Ag r²SCAN+rVV10's error is 32%, which would miss. The 31 on bare oxides and graphite were 18% off, which passes (rev-vdW-DF2 was 29% off, and misses). The 20 prefactors of desorption were 1.5 decades off, mostly too high, which only just passes, but is no better than guessing one value for all. The 16 free-energy barriers to a first reaction on metals were 26% off, mostly too low, which misses (rev-vdW-DF2 was 26% off, mostly too low, and misses). The 14 free-energy barriers to a layer's decomposition on metals were 51% off, mostly too high, which misses, and is no better than guessing one value for all (rev-vdW-DF2 was 50% off, and misses). The worst was four times too high, in a perfect layer that left its fragments no free site, and 3 more layers gave no value. The 10 chances that a precursor reacts at a collision were 4.2 decades off, too high in 8, which misses, and is no better than guessing one value for all (rev-vdW-DF2 was 4.0 decades off, too high in 8, and misses). About half of those references are our estimates from the dose that saturates a face, whereas the calculation is for its best site. The 12 chances that H₂ or CH₄ reacts at a collision with a metal were 1.6 decades off, too high in 12, which passes (rev-vdW-DF2 was 1.0 decades off, too high in 10, and passes). The 43 full layers' densities were 27% off, which misses. On metals the outcome was right for 42 of 43 molecules that react on heating, and 18 of 27 that leave whole, which misses. Another 5 of its slowest cases hadn't ended. No rate was checked for a precursor of Mo, Ru or Hf, on a native oxide, or for any precursor on a layer. The Si₃N₄ slab isn't in its lowest form. The values here count from the slab as it was prepared, unless they say otherwise.", "definitions": "Energies are electronic ones, in eV, with no zero-point term. A binding energy, a top and a reaction energy count from the surface and the molecule apart, and are negative where they lie lower. A reaction's top is its highest saddle, or what stands in for one, and its products may lie higher still. Its barrier is that top above the whole molecule's bound state, as it's given. No barrier was searched between that state and the gas or a path's start, so the desorption barrier is taken as the binding's size. A reaction's values are those of the site where its path was followed, and its product may lie lower at another. A table of the fastest reaction's rates takes each method's own fastest at each temperature. But on a layer each reaction's way in from the gas was followed too, and gives the top where it's the harder step. A layer's loss counts from the intact layer, with any co-reactant apart. It's that of one of the better-held molecules, so a weaker one may go sooner, and the last ones later. A method that has no value for it is given r²SCAN+rVV10's in the fates. Those and the uptakes are a freshly dosed layer's, before any co-reactant. A star marks what is bound to the surface, and ·H a molecule or ligand that has taken up a hydrogen.", "rates": {"about": "Rates are by transition-state theory, from each named method's energies on r²SCAN+rVV10's structures, with a value for each temperature. The spread is the range of the methods' logarithms. rev-vdW-DF2 and optB88-vdW are close kin, so their agreement shows little. Gases are ideal, with their translation, rigid rotation, symmetry number and spin. Calculated vibrations are r²SCAN+rVV10's harmonic ones, of the whole molecule and of the surface's light atoms that it engages. A small imaginary one counts as real, and any under 50 cm⁻¹ is raised to that. Estimated vibrations come from a rule of ours, which turns a gas's rigid motions into soft vibrations and is fitted to calculated ones, so their prefactors are only typical ones. On 919 calculated states, most of them outside that fit, it misses the free energy's thermal part by 12% on average (about 13-fold in a rate at 280 °C), and by far more with bulky ligands, so it's shifted to match a like calculated state where there is one. For a bulky precursor that is bonded or reacting on an insulator's layer, that shift instead comes from fits of ours to how tightly its structure is held, made on about 4,000 calculated states. With each face left out in turn, they miss those states' thermal part by 5% on average (about threefold in a rate at 250 °C). They're less sure in the most crowded states, and at a top that is no saddle. On a conductor's layer the same fits are used, and are less sure, since they were made on insulators. They're corrected there by half of their mean miss on the clean face, for that precursor or else for others. Every site is taken to cover 0.2 nm², to match the calculated one, to ignore its neighbours and to trap each molecule that strikes it while it's empty. Desorption follows from that by detailed balance. “At once” marks a constant over kT/h, about 10¹³ s⁻¹, where this theory fails and no spread is given. A reaction's rate is how fast an unreacted site is converted for good, if that were its only reaction. A product can fall back until its by-product leaves, or until a further step uses it up, which is assumed to take a second. Only the time that a site spends unreacted is counted, so a rate can exceed that step's. A layer's group that leaves as a molecule counts as lost only once it's in the gas. An H atom that splits off an arriving molecule on a metal is assumed not to return. The rate includes the wait for a molecule, so it can't exceed the collisions, and methods that all reach that limit may still differ on the barrier. Tunnelling, other conformers and a weakly bound molecule's free gliding are left out, so the spread isn't the whole error. These are single steps on an ideal face, and not rates of growth.", "celsius": [150, 250, 350], "pressures_Pa": {"precursor": 10, "inhibitor": 100, "co-reactant": 100}}, "surfaces": {"Mo(110)": {"is": "bare Mo(110)", "work_function_eV": {"r²SCAN+rVV10": 4.75}}, "Si₃N₄": {"is": "amorphous Si₃N₄ with 4.3 NH₂ and 4.3 NH per nm²", "note": "This is one patch of 1.2 nm² of one glass, whose sites differ from each other and from other patches'. Its top has tetrahedra that share an edge, which may be unusually reactive.", "slab's_band_edges_from_the_vacuum_eV": {"r²SCAN+rVV10": {"highest_filled": -4.53, "lowest_empty": -0.76}, "HSE06-D3(BJ)": {"highest_filled": -5.15, "lowest_empty": -0.75}}}}, "precursor_on_the_clean_surfaces": {"Mo(110)": {"cell": "1.54 nm², 88 atoms before the gas, 3×3 k-points and 510 eV", "whole_molecule": {"held_by": "4 bonds between its N and the face's Mo and 4 bonds between its Mo and the face's Mo", "shortest_distances_Å": {"its N to the face's Mo": 1.97, "its Mo to the face's Mo": 2.65}, "its_most_stretched_bond": "Mo–N, by 18%", "bader_charge_of_the_bound_molecule_e": -1.7, "binding_energy_eV": {"r²SCAN+rVV10": -5.3, "rev-vdW-DF2": -4.66, "optB88-vdW": -4.65, "spread": "0.65 eV (12%)"}, "vibrations": "calculated", "desorption": {"log10_prefactor_per_second_at_250_C": 24.0, "log10_rate_constant_per_second": {"r²SCAN+rVV10": [-39.7, -27.5, -19.2], "rev-vdW-DF2": [-32.1, -21.3, -14.1], "optB88-vdW": [-31.9, -21.2, -14.0], "spread": [7.8, 6.3, 5.2]}}}, "fastest_reaction_by_r²SCAN+rVV10_at_250_C": {"equation": "Mo(NtBu)₂(NMe₂)₂ → Mo(NtBu)(NMe₂)₂* + NtBu*", "sort": "scission of its Mo–NtBu bond", "lengths_at_its_top_Å": {"Mo–N, parting": 3.67}, "bader_charge_of_the_gas's_atoms_at_its_end_e": -1.91, "reaction_energy_eV": {"r²SCAN+rVV10": -6.19, "rev-vdW-DF2": -5.48, "optB88-vdW": -5.5, "spread": "0.71 eV (11%)"}, "vibrations": "calculated", "log10_prefactor_per_second_at_250_C": 13.8}, "other_reactions": [{"equation": "Mo(NtBu)₂(NMe₂)₂ → Mo(NtBu)₂(NMe₂)* + NMe₂*", "doubts": ["Some of these results are doubtful; see the notes after them."], "r²SCAN+rVV10": {"reaction_energy_eV": -5.79}, "notes_on_the_results": {"doubts": ["Its reaction energy is that of a lower form of the product, to which no way was calculated."]}}, {"equation": "Mo(NtBu)₂(NMe₂)₂ → C₁₂H₂₉MoN₄* + H*, by C–H scission", "doubts": ["Some of these results are doubtful; see the notes after them."], "r²SCAN+rVV10": {"reaction_energy_eV": -6.25}, "notes_on_the_results": {"doubts": ["Another proposed path, which might be lower, came to nothing in DFT.", "Its reaction energy is that of a lower form of the product, to which no way was calculated."]}}]}, "Si₃N₄": {"cell": "2.33 nm², 210 atoms before the gas, 1×1 k-points and 510 eV", "whole_molecule": {"held_by": "no bond or hydrogen bond, going by distances", "shortest_distances_Å": {"its Mo to the face's H": 3.03}, "bader_charge_of_the_bound_molecule_e": -0.01, "binding_energy_eV": {"r²SCAN+rVV10": -1.11, "rev-vdW-DF2": -0.93, "optB88-vdW": -1.3, "HSE06-D3(BJ)": -1.22, "ωB97M-V": -1.21, "spread": "0.37 eV (33%)"}, "vibrations": "calculated", "desorption": {"log10_prefactor_per_second_at_250_C": 19.0, "log10_rate_constant_per_second": {"r²SCAN+rVV10": [7.0, 9.3, 10.9], "rev-vdW-DF2": [9.2, 11.1, 12.3], "optB88-vdW": [4.8, 7.5, 9.3], "HSE06-D3(BJ)": [5.7, 8.3, 10.0], "ωB97M-V": [5.8, 8.4, 10.0], "spread": [4.4, 3.6, 3.0]}}}, "fastest_reaction_by_r²SCAN+rVV10_at_250_C": {"equation": "N–H* + Mo(NtBu)₂(NMe₂)₂ → N–Mo(NtBu)₂(NMe₂)* + HNMe₂", "sort": "exchange of its NMe₂ with the face's N–H", "lengths_at_its_top_Å": {"N–H, parting": 1.27, "H–N, forming": 1.35, "Mo–N, forming": 2.37}, "reaction_energy_with_the_by_product_in_the_gas_eV": {"r²SCAN+rVV10": -0.75, "rev-vdW-DF2": -0.62, "optB88-vdW": -0.9, "HSE06-D3(BJ)": -1.0, "ωB97M-V": -0.89, "spread": "0.38 eV (51%)"}, "desorption_barrier_of_the_by_product_eV": "The products lie under 0.1 eV higher apart than where the path ended, which may be a strained state.", "vibrations": "calculated", "log10_prefactor_per_second_at_250_C": 10.0}, "other_reactions": [{"equation": "Mo(NtBu)₂(NMe₂)₂ → MoC₁₂H₃₀N₄*, with new covalent bonds, with further changes of bonds", "doubts": ["Some of these results are doubtful; see the notes after them."], "r²SCAN+rVV10": {"reaction_energy_eV": -1.83}, "notes_on_the_results": {"doubts": ["Bonds other than its own changed too, and the energies include that.", "Its reaction energy is that of a lower form of the product, to which no way was calculated."]}}, {"equation": "N–H* + Mo(NtBu)₂(NMe₂)₂ → N–Mo(NtBu)(NHtBu)(NMe₂)₂*", "r²SCAN+rVV10": {"reaction_energy_eV": -0.72}, "notes_on_the_results": {"doubts": ["At 250 °C its product mostly falls back.", "A path with a saddle 0.32 eV lower was passed over, for its poorer product or its other stages."]}}]}}, "inhibitor_on_the_clean_surfaces": {"Mo(110)": {"cell": "1.12 nm², 64 atoms before the gas, 3×3 k-points and 510 eV", "whole_molecule": {"held_by": "2 bonds between its S and the face's Mo", "shortest_distances_Å": {"its S to the face's Mo": 2.42}, "bader_charge_of_the_bound_molecule_e": -0.24, "binding_energy_eV": {"r²SCAN+rVV10": -2.05, "rev-vdW-DF2": -1.85, "optB88-vdW": -1.84, "spread": "0.21 eV (10%)"}, "vibrations": "calculated", "desorption": {"log10_prefactor_per_second_at_250_C": 18.1, "log10_rate_constant_per_second": {"r²SCAN+rVV10": [-5.5, -0.9, 2.1], "rev-vdW-DF2": [-3.1, 1.0, 3.7], "optB88-vdW": [-2.9, 1.1, 3.8], "spread": [2.6, 2.0, 1.7]}}}, "fastest_reaction_by_r²SCAN+rVV10_at_250_C": {"equation": "BuSH → SBu* + H*, by S–H scission", "sort": "scission of its S–H bond", "lengths_at_its_top_Å": {"S–H, parting": 1.41}, "bader_charge_of_the_gas's_atoms_at_its_end_e": -1.1, "vibrations": "calculated", "log10_prefactor_per_second_at_250_C": 12.3}, "other_reactions": [{"equation": "BuSH → C₄H₉S* + H*"}, {"equation": "BuSH → C₄H₉S* + H*, by C–H scission"}]}, "Si₃N₄": {"cell": "1.16 nm², 105 atoms before the gas, 1×1 k-points and 510 eV", "whole_molecule": {"held_by": "1 hydrogen bond between its H and the face's N and 1 hydrogen bond between its S and the face's H", "shortest_distances_Å": {"its H to the face's N": 2.03, "its S to the face's H": 2.5}, "bader_charge_of_the_bound_molecule_e": -0.04, "binding_energy_eV": {"r²SCAN+rVV10": -0.77, "rev-vdW-DF2": -0.71, "optB88-vdW": -0.87, "HSE06-D3(BJ)": -0.88, "ωB97M-V": -0.77, "spread": "0.17 eV (22%)"}, "vibrations": "calculated", "desorption": {"log10_prefactor_per_second_at_250_C": 17.4, "log10_rate_constant_per_second": {"r²SCAN+rVV10": [9.4, 10.9, 11.9], "rev-vdW-DF2": [10.1, 11.5, 12.4], "optB88-vdW": [8.2, 9.9, 11.1], "HSE06-D3(BJ)": [8.0, 9.8, 11.0], "ωB97M-V": [9.4, 10.9, 11.9], "spread": [2.1, 1.7, 1.4]}}}, "fastest_reaction_by_r²SCAN+rVV10_at_250_C": {"equation": "NH₂* + BuSH → SBu* + NH₃", "sort": "condensation of its S–H with the face's N–H group", "lengths_at_its_top_Å": {"S–H, parting": 2.42, "H–N, forming": 1.02, "Si–S, forming": 2.84}, "reaction_energy_with_the_by_product_in_the_gas_eV": {"r²SCAN+rVV10": -0.19, "rev-vdW-DF2": -0.22, "optB88-vdW": -0.29, "HSE06-D3(BJ)": -0.34, "ωB97M-V": -0.2, "spread": "0.15 eV (79%)"}, "the_same_with_the_product_settled_to_a_lower_form_which_the_rates_do_not_use_eV": {"r²SCAN+rVV10": -0.32, "rev-vdW-DF2": -0.33, "optB88-vdW": -0.42, "HSE06-D3(BJ)": -0.46, "ωB97M-V": -0.36, "spread": "0.14 eV (44%)"}, "desorption_barrier_of_the_by_product_eV": {"r²SCAN+rVV10": 0.54, "rev-vdW-DF2": 0.51, "optB88-vdW": 0.57, "HSE06-D3(BJ)": 0.56, "ωB97M-V": 0.55, "spread": "0.06 eV (11%)"}, "vibrations": "calculated", "log10_prefactor_per_second_at_250_C": 11.6}, "other_reactions": [{"equation": "BuSH → SBu* + H*, by S–H scission, opening one of the face's Si–N bonds", "notes_on_the_results": {"doubts": ["At 250 °C its product mostly falls back."]}}]}}, "inhibitor_layers": {"Mo(110)": {"form": "a layer of C₄H₉S from BuSH, held by S–Mo bonds (BuSH → C₄H₉S* + ½ H₂)", "molecules_in_the_cell": 9, "molecules_per_nm2": 5.9, "height_Å": 7.8, "bonds_to_the_face": {"S–Mo": {"for_each_molecule": 3.0, "mean_Å": 2.52}}, "share_of_the_face_hidden_from_above": 1.0, "widest_opening_from_above_Å": 0.0, "widest_opening_with_one_missing_Å": 0.5, "energy_of_adding_the_first_eV": {"r²SCAN+rVV10": -3.02, "rev-vdW-DF2": -2.81, "optB88-vdW": -2.8, "spread": "0.22 eV (7%)"}, "loss_by_heat": {"equation": "C₄H₉S* → C₄H₉* + S*", "doubts": ["Some of these results are doubtful; see the notes after them."], "reaction_energy_eV": {"r²SCAN+rVV10": -0.21, "rev-vdW-DF2": -0.24, "optB88-vdW": -0.14, "spread": "0.10 eV (48%)"}, "vibrations": "calculated and estimated", "notes_on_the_results": {"doubts": ["By r²SCAN+rVV10 at 250 °C its product mostly falls back, so its rate of crossing is an upper limit on its decomposing by this path.", "In C₄H₉S* → C₄H₉* + S* nothing was followed to the gas. Its products were reached by no joined path, and may still lie far above their lowest places. So the molecule may decompose nearly as fast as it crosses that top.", "Its reaction energy is that of a lower form of the product, to which no way was calculated.", "The layer is crowded, in that its weakest molecule gains 0.7 eV less than a lone one in r²SCAN+rVV10. Any one molecule's loss can relieve that, so a fast loss may only thin the layer."]}}, "loss_by_H₂": {"equation": "C₄H₉S* + H₂ → BuSH + H*", "doubts": ["Some of these results are doubtful; see the notes after them."], "reaction_energy_with_the_by_product_in_the_gas_eV": {"r²SCAN+rVV10": 1.88, "rev-vdW-DF2": 1.78, "optB88-vdW": 2.0, "spread": "0.22 eV (12%)"}, "vibrations": "calculated", "log10_rate_per_molecule_per_second": {"r²SCAN+rVV10": [-17.1, -10.2, -5.9], "rev-vdW-DF2": [-13.7, -7.8, -4.8], "optB88-vdW": [-15.5, -9.7, -6.6], "spread": [3.4, 2.4, 1.8]}, "notes_on_the_results": {"doubts": ["Its path passes through a minimum at -1.18 eV in r²SCAN+rVV10, and its rate includes the wait there, with another state's vibrations standing in for that minimum's.", "Its saddle is that of one stage of the reaction, and wasn't joined to the reactants and the product, so a higher one may lie on the way.", "The saddle relaxes back to a split H₂, whose energy is known only in r²SCAN+rVV10. The other methods' rates shift that by their median difference in 35 like losses on this face.", "This is of H₂'s binding. No bound state of the whole molecule was found.", "The layer is crowded, in that its weakest molecule gains 0.7 eV less than a lone one in r²SCAN+rVV10. Any one molecule's loss can relieve that, so a fast loss may only thin the layer."]}}}, "Si₃N₄": {"height_Å": 4.0, "bonds_to_the_face": {"S–Si": {"for_each_molecule": 1.0, "mean_Å": 2.16}}, "share_of_the_face_hidden_from_above": 0.75, "widest_opening_with_one_missing_Å": 5.9, "face's_protons_left_in_the_cell": {"N–H": 9}, "energy_of_adding_the_first_eV": {"r²SCAN+rVV10": -0.42, "rev-vdW-DF2": -0.42, "optB88-vdW": -0.54, "HSE06-D3(BJ)": -0.61, "ωB97M-V": -0.45, "spread": "0.19 eV (45%)"}, "notes_on_the_results": {"doubts": ["By r²SCAN+rVV10 this form wouldn't be taken up in 100 s at 100 Pa and then stay for a second, between 100 and 300 °C, so the layer may not form."]}}}, "precursor_on_a_full_layer": {"Mo(110)": {"note": "These take the layer as given, though r²SCAN+rVV10 doesn't show it to stay at 150 or 250 or 350 °C.", "cell": "1.54 nm², with 214 atoms in the slab and its layer, 2×2 k-points and a cutoff of 510 eV", "not_searched": ["The clean face's reaction Mo(NtBu)₂(NMe₂)₂ → C₁₂H₂₉MoN₄* + H*, by C–H scission wasn't searched here."], "whole_molecule": {"held_by": "no bond or hydrogen bond, going by distances", "shortest_distances_Å": {"its H to an inhibitor's H": 2.17}, "height_of_its_Mo_above_the_undisturbed_layer's_highest_heavy_atom_Å": 4.2, "bader_charge_of_the_bound_molecule_e": 0.01, "binding_energy_eV": {"r²SCAN+rVV10": -0.67, "rev-vdW-DF2": -0.56, "optB88-vdW": -0.91, "spread": "0.35 eV (52%)"}, "vibrations": "estimated", "desorption": {"log10_rate_constant_per_second": {"r²SCAN+rVV10": ["at once", "at once", "at once"], "rev-vdW-DF2": ["at once", "at once", "at once"], "optB88-vdW": [10.2, 12.0, "at once"]}}}}, "Si₃N₄": "It wasn't calculated, since this layer isn't shown to stay at any of these temperatures, by any of the methods."}, "precursor_on_a_layer_with_one_molecule_missing": {"Mo(110)": {"note": "These take the layer as given, though r²SCAN+rVV10 doesn't show it to stay at 150 or 250 or 350 °C.", "cell": "1.54 nm², with 200 atoms in the slab and its layer, 2×2 k-points and a cutoff of 510 eV", "not_searched": ["The clean face's reaction Mo(NtBu)₂(NMe₂)₂ → C₁₂H₂₉MoN₄* + H*, by C–H scission wasn't searched here."], "whole_molecule": {"held_by": "no bond or hydrogen bond, going by distances", "shortest_distances_Å": {"its H to an inhibitor's H": 2.2}, "height_of_its_Mo_above_the_undisturbed_layer's_highest_heavy_atom_Å": 3.9, "bader_charge_of_the_bound_molecule_e": 0.02, "binding_energy_eV": {"r²SCAN+rVV10": -0.71, "rev-vdW-DF2": -0.68, "optB88-vdW": -1.03, "spread": "0.35 eV (49%)"}, "vibrations": "estimated", "desorption": {"log10_rate_constant_per_second": {"r²SCAN+rVV10": [12.6, "at once", "at once"], "rev-vdW-DF2": ["at once", "at once", "at once"], "optB88-vdW": [8.7, 10.9, 12.3]}}}}, "Si₃N₄": "It wasn't calculated, since this layer isn't shown to stay at any of these temperatures, by any of the methods."}, "comparison": {"about": "These are calculated steps on ideal slabs, and no forecast of whether or where a film grows, even where the methods agree. A rule that we built on such steps called 22 of 50 published cases of selective deposition rightly (44%), where always saying “no selectivity” gets 25. What follows comes from the same states as the rates above. The precursor's uptake is how often an empty site gains it for at least a second. Where the bound molecule stays that long, every collision is assumed to count, less any that a calculated saddle before that state turns back. Otherwise it's the collisions times the chance of its likeliest reaction that leaves its central atom there. It has a range where a product can fall back or carry that atom off, or where the whole molecule, if it ignored its neighbours, would fill most sites but leaves within a second, as the further step that uses that state up takes a second or no time. Where r²SCAN+rVV10 has a by-product leave within that second, its calculated exit is the further step, and gives no range. By our own criterion the inhibitor stays where a lone molecule takes the layer's form within 100 s at 100 Pa, and then can't return to the gas within a second. A form that loses an H to a metal, or an acidic one to a bare metallic nitride's N or a metal's adsorbed O (whose hop to the metal is assumed), stays instead unless it's over 0.2 eV uphill in free energy, with that H adsorbed or gone as H₂ at 0.1 Pa, and always where we lack the H's energy. The layer is then taken to be complete, unless heat removes one of its molecules, or takes one over the top of a scission on a metal (other than a β hydrogen's), within a second, which may only thin it, and the precursor then has no rate. Nor has it where a form that wouldn't last crosses such a top, or loses one of two fragments other than H, sooner than it returns to the gas. Otherwise, where no form stays the surface is taken to be clean, though a few molecules may still break there, and where only another form does, whose layer wasn't calculated, the precursor has no rate. A layer is full by our own cut-off on what a further molecule gains, and a missing molecule's site is as it was before the inhibitor came. Further bonds, cross-links and reactions of a molecule's leftover ligands are left out, and only a few sorts of loss were searched. A form that has given off a by-product is assumed not to return, though on a hydroxylated oxide it might, by taking a neighbouring OH's proton.", "the_inhibitor's_fate": {"Mo(110)": {"r²SCAN+rVV10": ["thins or decomposes", "thins or decomposes", "thins or decomposes"], "rev-vdW-DF2": ["thins or decomposes", "thins or decomposes", "thins or decomposes"], "optB88-vdW": ["thins or decomposes", "thins or decomposes", "thins or decomposes"]}, "Si₃N₄": {"r²SCAN+rVV10": ["reacts too slowly to stay", "reacts too slowly to stay", "reacts too slowly to stay"], "rev-vdW-DF2": ["reacts too slowly to stay", "reacts too slowly to stay", "reacts too slowly to stay"], "optB88-vdW": ["reacts too slowly to stay", "reacts too slowly to stay", "reacts too slowly to stay"], "HSE06-D3(BJ)": ["reacts too slowly to stay", "reacts too slowly to stay", "reacts too slowly to stay"], "ωB97M-V": ["reacts too slowly to stay", "reacts too slowly to stay", "reacts too slowly to stay"]}}, "log10_of_the_precursor's_uptake_on_Mo(110)_over_that_on_Si₃N₄": {"without the inhibitor": {"r²SCAN+rVV10": [4.6, 5.5, 6.0], "rev-vdW-DF2": [6.9, 7.3, 7.6], "optB88-vdW": [2.8, 4.0, 4.8], "spread": [4.1, 3.3, 2.8]}}, "at_250_C": {"without the inhibitor": "By r²SCAN+rVV10, on Mo(110) the precursor binds by 5.3 eV and stays, and is assumed to be taken up at every collision, which is an upper limit, as any barrier on its way in is left out. On Si₃N₄ the precursor is taken up by reacting (N–H* + Mo(NtBu)₂(NMe₂)₂ → N–Mo(NtBu)₂(NMe₂)* + HNMe₂), at about 10^-1 s⁻¹. Its calculated uptake is at least tenfold faster on Mo(110) by all 3 methods. It's over 1 s⁻¹ on both by optB88-vdW."}}, "run_times": {"about": "Measured hours of all the calculations that this pair draws on, most of which other records share. A card is a GPU.", "programs": ["dft", "dft", "PET-MAD-S 1.6.0", "dft-python", "simple-dftd3 1.7"], "r²SCAN+rVV10": {"core_hours": 3151.88, "card_hours": 0.09}, "rev-vdW-DF2": {"core_hours": 292.07}, "optB88-vdW": {"core_hours": 313.8}, "HSE06-D3(BJ)": {"core_hours": 2.22, "card_hours": 0.14}, "ωB97M-V": {"core_hours": 0.69, "card_hours": 0.4}, "searches, and other runs": {"core_hours": 1044.37, "card_hours": 0.29}}}